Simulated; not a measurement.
{"formula": "Ba2PaIrS6", "space_group": "Fm-3m", "property": "refractive index and optical absorption", "method": {"name": "r²SCAN by independent particles, moved to HSE06's gap, without excitons, local fields, phonons or spin–orbit coupling", "program": "dft", "known_error": "In our tests on 54 crystals with direct gaps over 1.2 eV, it missed the refractive index measured below the gap by 3% on average, while Abbe numbers were about a quarter too high, and absorption near the edge was often only half the measured."}, "notes": ["If p, d or f levels of Pa and Ir form a band edge, spin–orbit coupling mixes them, which can brighten a weak or forbidden transition, though not one that parity forbids. r²SCAN misplaces the f levels of Pa, so the transitions from or to them are unreliable.", "The onsets share the error of HSE06's gap. In our three tests on gaps that end in an empty f level, HSE06 without spin–orbit coupling lay 0 to 1.1 eV above the measured optical gap.", "The remaining notes are on the crystal's structure and ground state.", "Few compounds of Pa have been made, so a missing competing phase is likelier than usual.", "The gap in r²SCAN is typically 20 to 30% too narrow, by our tests.", "With spin–orbit coupling a gap in r²SCAN is usually too narrow, so it needn't be nearer the real one than the gap without."], "caution": "Some of these results are doubtful; see the notes after them.", "structure": {"cell": {"a": 9.883}, "sites": [["Ba", "8c", 0.25, 0.25, 0.25], ["Pa", "4a", 0, 0, 0], ["Ir", "4b", 0.5, 0.5, 0.5], ["S", "24e", 0.2611, 0, 0]], "relaxed_in": "r²SCAN", "starting_structure": "a calculated one from the Alexandria database"}, "values": {"refractive_index_at_long_wavelengths": 2.84, "electronic_permittivity": 8.05, "refractive_index_at_589_nm": 3.29, "abbe_number": null, "onset_of_direct_absorption_at_1_per_μm_eV": 2.35, "onset_above_band_gap_eV": 0.17, "onset_of_direct_absorption_at_10_per_μm_eV": 2.51, "direct_absorption_at_589_nm_per_μm": 0, "efficiency_of_an_ideal_solar_cell_0.5_μm_thick_by_direct_absorption_percent": 14.2}, "ground_state": {"method": "r²SCAN", "program": "dft", "energy_above_hull_meV_per_atom": 52, "magnetic_order": "none"}, "notes_on_the_results": {"notes": ["Every transition is moved up by 0.84 eV, which makes the least direct gap 2.31 eV, as in HSE06. The band gap in HSE06 is 2.18 eV, and without phonons nothing is absorbed between the two.", "The transition across r²SCAN's least direct gap, at W, is forbidden or nearly so: its Kane energy 2|p|²/m is under 0.01 eV. The first transition at that point whose mean Kane energy is 1 eV or more lies 0.75 eV higher.", "Up to 9 eV, the mean ε₂, smoothed by 0.1 eV, has peaks of 10 at 2.8 eV, 6.1 at 4.0 eV and 14 at 5.7 eV.", "The index rises by 0.9418 from 656 to 486 nm, for an Abbe number of 2.4, which doesn't count, since the crystal absorbs at or near those wavelengths.", "Sunlight (AM1.5G) offers 11.0 mA/cm² above the band gap of 2.18 eV, of which a film 500 nm thick on a mirror, with no reflection at its front, absorbs 8.3 by direct transitions. With only the radiative loss of a perfect absorber with that gap, a film's efficiency would be 14.2%.", "Spin–orbit coupling, which is left out, narrows the least direct gap by 0.10 eV, and may move the onsets by as much."]}, "run_times": {"this_property": ["HSE06 single point with band energies (10 atoms, 4×4×4 k-mesh, bands at 2 k-points): 72 s on 16 vCPUs (Intel Xeon).", "r²SCAN single point with independent-particle optics (10 atoms, 4×4×4 k-mesh, 115 bands, k·p interpolation between the k-points): 33 s on 4 vCPUs (Intel Xeon).", "r²SCAN single point with independent-particle optics (10 atoms, 4×4×4 k-mesh, 1 k-point for the optics, 43 empty bands): 10 s on 4 vCPUs (Intel Xeon).", "Together these used 22 vCPU-minutes."]}}